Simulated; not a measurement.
{"formula": "YMg2Au4Ga", "space_group": "R-3m", "property": "plasma frequency and Fermi velocity", "method": {"name": "r²SCAN", "program": "The DFT code and BoltzTraP2 26.3.1", "known_error": "In our tests on 28 metals, its plasma frequencies missed the measured ones by 13% in the median and were mostly too high, most of all in the magnets Fe and FeSn, at 1.7 and 2.6 times the measured."}, "notes": ["BoltzTraP2 interpolated the bands from 396 irreducible k-points. The sums over the Fermi surface are at 300 K, without spin–orbit coupling. The plasma frequency is Drude's, unscreened. All electrons are taken to have one mean free path λ, which isn't calculated. Correlations that make electrons heavier are left out."], "values": {"plasma_frequency_eV": 5.45, "rms_fermi_velocity_1e5_m_per_s": 7.88, "resistivity_times_mean_free_path_1e-16_ohm_m2": 13.6, "lowest_plasma_frequency_eV": 5.35, "highest_plasma_frequency_eV": 5.49, "resistivity_times_mean_free_path_along_best_axis_1e-16_ohm_m2": 13.5, "resistivity_times_mean_free_path_along_worst_axis_1e-16_ohm_m2": 13.8}, "structure": {"cell": {"a": 4.553, "c": 25.538}, "sites": [["Y", "3a", 0, 0, 0], ["Mg", "6c", 0, 0, 0.2413], ["Au", "6c", 0, 0, 0.1263], ["Au", "6c", 0, 0, 0.393], ["Ga", "3b", 0, 0, 0.5]], "relaxed_in": "r²SCAN", "starting_structure": "a calculated one from the Alexandria database"}, "ground_state": {"method": "r²SCAN", "program": "dft", "energy_above_hull_meV_per_atom": 99, "magnetic_order": "none"}, "notes_on_the_results": {"notes": ["The plasma frequency is 5.49 eV in the ab plane and 5.35 along c, with a root mean square of 5.45. On their own k-mesh, these sums have 0.35 states per eV and atom at the Fermi level.", "The resistivity times λ is 13.5 × 10⁻¹⁶ Ω m² in the ab plane and 13.8 along c, with a harmonic mean of 13.6."]}, "run_times": {"this_property": ["r²SCAN single point with band energies, 2 runs (8 atoms, 338 k-points): 16 s (bands at 58 k-points) and 21 s (bands at 144 k-points) on 4 vCPUs (AMD EPYC).", "r²SCAN single point with band energies, 3 runs (8 atoms, 338 k-points): from 12 s (bands at 396 k-points) to 16 s (bands at 320 k-points) on 16 vCPUs (AMD EPYC), summing to 43 s.", "BoltzTraP2, band interpolation and Boltzmann transport, 3 runs (8 atoms, 6 bands): from 11 s (396 irreducible k-points) to 12 s (144 irreducible k-points) on 4 vCPUs (AMD EPYC), summing to 35 s.", "Together these used 16 vCPU-minutes."]}}